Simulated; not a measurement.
{"material": "La(001) on YF₃(010) (β-YF₃ structure)", "family": "metal films on oxides and halides", "design": {"metal": "La(001)", "substrate": "YF3(010)"}, "interface": "La(001) on YF₃(010) (β-YF₃ structure)", "metal_structure": "fcc", "model": "A clean film on a clean face, at 0 K. It is strained to a common cell with at least six of its atoms to a layer, and never to a smaller one or a multiple of that, even where the two lattices match, so it usually meets the face at many different sites. The work of adhesion is the work to part them, or twice the metal's surface energy if that is less. The contact angle follows from it by the Young–Dupré equation.", "method": "r²SCAN+rVV10 with PAW at 450 eV, in the DFT code. The learned potential PET-MAD searched for the face's reconstruction and the film's placing, and DFT relaxed the lowest that it found, with the ceramic's lower half held and the film's outer layers rigid. There is no dipole correction. Each material's crystal and surface energy, and an insulator's band edges, were calculated once beforehand, and aren't among this design's timed runs.", "check_against_measurements": {"summary": "The work of adhesion was compared with published wetting, mostly read at second hand (Harding 1970, Ogino 1973, Li 1992, Gladkikh 2015, and others). Nearly all is of liquid drops, whose works were divided by 0.78, the median ratio of the liquids' measured tensions to the calculated surface energies. On 46 pairs, changes were 0.73 J/m² off, against 0.84 for predicting none, but changes of substrate alone were no better than predicting none, and Fe, Co and Ni on silica came out about 1 J/m² too low. So the least change is supported only for a change of metal. A single contact angle, fitted to all pairs, does better, at 0.60. Pairs that reacted in the laboratory were left out, though some are allowed here, such as Ti on MgO. The angle was not scored, and the height and the barrier are unchecked. Three pairs that were found later, on Y₂O₃ and BaTiO₃, were missed by 0.4 to 0.6 J/m², and leave those figures nearly as they are. Only 16 of the listed crystals were compared, so the rest are unchecked, as are films of Sb, Bi and compounds.", "properties": {"work of adhesion": {"bar": "missed, with an error in a change of 0.73 J/m² where at most 0.45 was allowed, and 73% of signs right where 80% were needed", "least_change_taken_as_resolved": "0.8 J/m²"}}, "failed": {"a work of adhesion's change between two substrates": "an error in a change of 0.68 J/m², against a bar of 0.45 and 0.60 for predicting no change"}}, "caution": "Some of these results are doubtful; see the notes after them.", "work_of_adhesion_J_per_m2": 0.68, "work_to_part_J_per_m2": 0.68, "work_to_part_before_sides_relax_J_per_m2": 0.84, "work_to_part_by_PET_MAD_J_per_m2": 0.71, "contact_angle_degrees": 101, "metal_surface_energy_J_per_m2": 0.84, "ceramic_surface_energy_mean_of_both_faces_J_per_m2": 0.81, "first_layer_above_highest_ceramic_atom_angstrom": 1.95, "first_layer_to_nearest_ceramic_atom": {"La–F": {"least_angstrom": 2.52, "mean_angstrom": 2.66}, "La–Y": {"least_angstrom": 3.66, "mean_angstrom": 3.79}}, "in_the_top_angstrom_of_a_cell_of_the_bare_face": "2 F", "area_angstrom2": 83.0, "film_principal_strains": [0.0454, -0.0327], "angle_as_laid_between_film_shortest_in_plane_bond_and_face_shortest_repeat_degrees": 36.2, "k_mesh": [3, 3, 1], "electron_barrier_with_HSE06_edges_eV": 2.22, "ceramic_HSE06_gap_on_its_mesh_eV": 10.32, "barrier_range_over_the_middle_atoms_eV": 0.1, "barrier_definition": "The bulk's HSE06 conduction edge, lined up on the electrostatic potential at the slab's middle atoms, less the slab's r²SCAN+rVV10 Fermi level. The range is the span of those atoms' line-ups. That span is between single sites of a thin, relaxed slab, and isn't the mean's error. In 173 test designs the innermost atoms alone moved the mean by at most about 0.25 eV.", "bulk_HSE06_and_r2SCAN_edges_seconds_on_16_CPUs": 31, "crystals": ["YF₃ is indexed in Pnma, with a = 6.364 Å, b = 6.838 Å, c = 4.347 Å, as DFT relaxed it. It started from the Crystallography Open Database's entry 4124705, which PET-MAD relaxed first."], "structure_relaxed_by_PET_MAD": {"cell_angstrom": [[4.347, 6.364, 0.0], [-8.694, 6.364, 0.0], [0.0, 0.0, 33.835]], "elements": ["F", "F", "F", "F", "F", "F", "Y", "Y", "Y", "Y", "Y", "Y", "F", "F", "F", "F", "F", "F", "F", "F", "F", "F", "F", "F", "F", "F", "F", "F", "F", "F", "Y", "Y", "Y", "Y", "Y", "Y", "F", "F", "F", "F", "F", "F", "F", "F", "F", "F", "F", "F", "F", "F", "F", "F", "F", "F", "Y", "Y", "Y", "Y", "Y", "Y", "F", "F", "F", "F", "F", "F", "F", "F", "F", "F", "F", "F", "F", "F", "F", "F", "F", "F", "Y", "Y", "Y", "Y", "Y", "Y", "F", "F", "F", "F", "F", "F", "F", "F", "F", "F", "F", "F", "La", "La", "La", "La", "La", "La", "La", "La", "La", "La", "La", "La", "La", "La", "La", "La", "La", "La", "La", "La", "La", "La", "La", "La"], "positions_angstrom": [[-0.607, 7.376, 5.5], [-4.954, 7.376, 5.5], [-0.607, 1.011, 5.5], [-1.57, 10.558, 5.5], [2.777, 4.194, 5.5], [-1.57, 4.194, 5.5], [-4.697, 5.563, 6.757], [-4.697, 11.927, 6.757], [-0.35, 5.563, 6.757], [-1.827, 8.745, 6.757], [-6.174, 8.745, 6.757], [-1.827, 2.38, 6.757], [-3.895, 9.683, 6.714], [0.452, 3.318, 6.714], [-3.895, 3.318, 6.714], [-2.629, 6.5, 6.714], [-6.976, 6.5, 6.714], [1.718, 6.5, 6.714], [-1.617, 10.6, 8.074], [2.73, 4.236, 8.074], [-1.617, 4.236, 8.074], [-0.559, 7.418, 8.074], [-4.906, 7.418, 8.074], [-0.559, 1.054, 8.074], [-2.703, 8.503, 8.891], [-7.05, 8.503, 8.891], [-2.703, 2.139, 8.891], [-3.82, 11.685, 8.892], [0.527, 5.321, 8.892], [-3.82, 5.321, 8.892], [-4.066, 7.196, 10.19], [0.281, 0.831, 10.19], [0.281, 7.196, 10.19], [-2.457, 10.378, 10.19], [1.89, 4.013, 10.19], [-2.456, 4.013, 10.19], [-0.378, 9.407, 10.198], [-4.725, 9.407, 10.198], [-0.378, 3.042, 10.198], [-6.144, 6.225, 10.198], [2.55, 6.225, 10.198], [-1.797, 6.225, 10.198], [-3.833, 11.672, 11.468], [0.514, 5.308, 11.468], [-3.833, 5.308, 11.468], [-2.687, 8.49, 11.468], [-7.034, 8.49, 11.468], [-2.687, 2.126, 11.468], [-0.487, 7.406, 12.418], [-4.845, 7.413, 12.407], [-0.497, 1.04, 12.414], [-1.668, 10.591, 12.407], [2.667, 4.225, 12.419], [-1.678, 4.221, 12.415], [-4.592, 5.506, 13.602], [-4.595, 11.856, 13.609], [-0.252, 5.488, 13.61], [-1.911, 8.682, 13.603], [-6.271, 8.679, 13.61], [-1.925, 2.306, 13.61], [-3.962, 9.661, 13.678], [0.368, 3.28, 13.692], [-3.973, 3.283, 13.695], [-2.539, 6.473, 13.683], [-6.885, 6.471, 13.694], [1.803, 6.459, 13.695], [-1.606, 10.583, 14.976], [2.731, 4.181, 15.007], [-1.635, 4.191, 14.993], [-0.554, 7.356, 15.004], [-4.875, 7.415, 14.979], [-0.546, 1.006, 14.99], [-2.683, 8.521, 15.838], [-7.066, 8.473, 15.863], [-2.702, 2.074, 15.854], [-3.808, 11.659, 15.85], [0.545, 5.258, 15.857], [-3.815, 5.322, 15.837], [-4.038, 7.223, 17.064], [0.246, 0.802, 17.082], [0.276, 7.132, 17.087], [-2.387, 10.415, 17.068], [1.909, 3.958, 17.104], [-2.484, 3.98, 17.074], [-0.34, 9.402, 17.279], [-4.696, 9.437, 17.328], [-0.409, 3.038, 17.3], [-6.127, 6.3, 17.257], [2.55, 6.198, 17.335], [-1.82, 6.223, 17.315], [-3.759, 11.701, 18.427], [0.53, 5.232, 18.422], [-3.935, 5.304, 18.373], [-2.573, 8.525, 18.389], [-7.132, 8.457, 18.465], [-2.673, 2.074, 18.426], [-3.904, 9.906, 20.336], [-0.169, 9.432, 20.148], [-6.699, 12.737, 20.34], [-1.907, 13.087, 20.26], [2.052, 12.558, 20.216], [-4.735, 15.98, 20.236], [-4.404, 12.921, 22.796], [-1.199, 11.473, 22.764], [2.232, 9.604, 22.803], [-6.63, 9.728, 22.796], [-3.34, 8.262, 22.833], [0.11, 6.371, 22.777], [-3.654, 10.794, 25.72], [-0.756, 8.673, 25.72], [-6.552, 12.916, 25.72], [-1.48, 13.976, 25.72], [1.418, 11.855, 25.72], [-4.378, 16.098, 25.72], [-4.016, 13.446, 28.335], [-1.118, 11.325, 28.335], [1.78, 9.203, 28.335], [-6.189, 10.264, 28.335], [-3.291, 8.143, 28.335], [-0.393, 6.021, 28.335]]}, "structure_relaxed_by_DFT": {"cell_angstrom": [[4.347, 6.364, 0.0], [-8.694, 6.364, 0.0], [0.0, 0.0, 33.835]], "elements": ["F", "F", "F", "F", "F", "F", "Y", "Y", "Y", "Y", "Y", "Y", "F", "F", "F", "F", "F", "F", "F", "F", "F", "F", "F", "F", "F", "F", "F", "F", "F", "F", "Y", "Y", "Y", "Y", "Y", "Y", "F", "F", "F", "F", "F", "F", "F", "F", "F", "F", "F", "F", "F", "F", "F", "F", "F", "F", "Y", "Y", "Y", "Y", "Y", "Y", "F", "F", "F", "F", "F", "F", "F", "F", "F", "F", "F", "F", "F", "F", "F", "F", "F", "F", "Y", "Y", "Y", "Y", "Y", "Y", "F", "F", "F", "F", "F", "F", "F", "F", "F", "F", "F", "F", "La", "La", "La", "La", "La", "La", "La", "La", "La", "La", "La", "La", "La", "La", "La", "La", "La", "La", "La", "La", "La", "La", "La", "La"], "positions_angstrom": [[-0.607, 7.376, 5.5], [-4.954, 7.376, 5.5], [-0.607, 1.011, 5.5], [-1.57, 10.558, 5.5], [2.777, 4.194, 5.5], [-1.57, 4.194, 5.5], [-4.697, 5.563, 6.757], [-4.697, 11.927, 6.757], [-0.35, 5.563, 6.757], [-1.827, 8.745, 6.757], [-6.174, 8.745, 6.757], [-1.827, 2.38, 6.757], [-3.895, 9.683, 6.714], [0.452, 3.318, 6.714], [-3.895, 3.318, 6.714], [-2.629, 6.5, 6.714], [-6.976, 6.5, 6.714], [1.718, 6.5, 6.714], [-1.617, 10.6, 8.074], [2.73, 4.236, 8.074], [-1.617, 4.236, 8.074], [-0.559, 7.418, 8.074], [-4.906, 7.418, 8.074], [-0.559, 1.054, 8.074], [-2.703, 8.503, 8.891], [-7.05, 8.503, 8.891], [-2.703, 2.139, 8.891], [-3.82, 11.685, 8.892], [0.527, 5.321, 8.892], [-3.82, 5.321, 8.892], [-4.066, 7.196, 10.19], [0.281, 0.831, 10.19], [0.281, 7.196, 10.19], [-2.457, 10.378, 10.19], [1.89, 4.013, 10.19], [-2.456, 4.013, 10.19], [-0.378, 9.407, 10.198], [-4.725, 9.407, 10.198], [-0.378, 3.042, 10.198], [-6.144, 6.225, 10.198], [2.55, 6.225, 10.198], [-1.797, 6.225, 10.198], [-3.833, 11.672, 11.468], [0.514, 5.308, 11.468], [-3.833, 5.308, 11.468], [-2.687, 8.49, 11.468], [-7.034, 8.49, 11.468], [-2.687, 2.126, 11.468], [-0.508, 7.406, 12.343], [-4.856, 7.423, 12.336], [-0.52, 1.055, 12.342], [-1.661, 10.597, 12.334], [2.684, 4.235, 12.336], [-1.67, 4.229, 12.348], [-4.623, 5.532, 13.605], [-4.623, 11.899, 13.606], [-0.277, 5.505, 13.618], [-1.897, 8.697, 13.604], [-6.252, 8.71, 13.611], [-1.916, 2.333, 13.627], [-3.967, 9.682, 13.612], [0.374, 3.308, 13.603], [-3.978, 3.302, 13.615], [-2.552, 6.486, 13.608], [-6.901, 6.503, 13.6], [1.789, 6.483, 13.625], [-1.634, 10.586, 14.885], [2.698, 4.232, 14.892], [-1.641, 4.197, 14.922], [-0.537, 7.365, 14.912], [-4.899, 7.414, 14.9], [-0.544, 1.054, 14.922], [-2.673, 8.471, 15.734], [-7.097, 8.517, 15.765], [-2.74, 2.089, 15.772], [-3.818, 11.685, 15.716], [0.514, 5.23, 15.79], [-3.843, 5.298, 15.736], [-4.058, 7.194, 17.042], [0.287, 0.798, 17.076], [0.257, 7.107, 17.051], [-2.451, 10.377, 16.987], [1.97, 3.983, 17.034], [-2.509, 3.966, 17.047], [-0.398, 9.362, 17.193], [-4.722, 9.38, 16.993], [-0.444, 3.006, 17.256], [-6.188, 6.276, 17.093], [2.566, 6.222, 17.094], [-1.833, 6.212, 17.118], [-3.931, 11.547, 18.215], [0.67, 5.229, 18.363], [-3.924, 5.257, 18.243], [-2.672, 8.566, 18.301], [-7.056, 8.527, 18.337], [-2.742, 2.027, 18.357], [-3.758, 10.388, 20.446], [-0.398, 9.373, 20.076], [-6.849, 12.922, 20.396], [-1.77, 13.802, 20.499], [1.635, 12.569, 20.294], [-4.768, 16.17, 20.151], [-4.262, 13.47, 22.815], [-1.113, 11.691, 22.966], [1.643, 9.332, 23.046], [-6.511, 10.214, 22.819], [-3.235, 8.494, 22.959], [-0.47, 6.093, 23.101], [-3.781, 10.938, 25.488], [-0.883, 8.817, 25.488], [-6.679, 13.06, 25.488], [-1.607, 14.12, 25.488], [1.291, 11.999, 25.488], [-4.505, 16.242, 25.488], [-4.143, 13.59, 28.103], [-1.245, 11.469, 28.103], [1.653, 9.347, 28.103], [-6.316, 10.408, 28.103], [-3.418, 8.286, 28.103], [-0.52, 6.165, 28.103]]}, "notes_on_the_results": {"warnings": ["The first layer's atoms have moved sideways against one another by 0.5 Å in rms, so that layer has turned or rearranged under the rest of the film, and the results are for that structure. In PET-MAD this placing takes 0.71 J/m² to part, against a median of 0.69 for all 16."]}, "run_times": ["search of a film's placings with PET-MAD (120 atoms): 127 s on 16 vCPUs (AMD EPYC).", "r²SCAN+rVV10 relaxation of a slab, 5 runs (24 to 120 atoms): 94 to 1,132 s each on 16 vCPUs (AMD EPYC, Intel Xeon).", "r²SCAN+rVV10 levels of a slab (120 atoms): 108 s on 16 vCPUs (Intel Xeon)."]}